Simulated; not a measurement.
{"formula": "YScSi4CN6", "space_group": "P6_3mc", "property": "Pockels effect", "method": {"name": "r²SCAN perturbation theory for χ⁽²⁾, the Raman tensors, the Born charges and the vibrations at Γ, in a clamped cell at 0 K and at low optical frequency", "program": "The DFT code, with our own scripts for combining those by Veithen, Gonze and Ghosez's formula", "known_error": "In our tests of χ⁽²⁾, from which the electrons' part follows, on 17 crystals with gaps over 1.5 eV in r²SCAN, a main entry was typically 15% from the one measured with infrared light and at worst 3 times it, in NaNO₂, and small entries were far rougher."}, "notes": ["The electrons' response keeps r²SCAN's own gap, which is about 2.7 eV on its k-mesh, though a mesh can miss the band edges. The electrons' part of r doesn't rest on the vibrations, and is given for its own best directions.", "The remaining notes are on the crystal's structure and ground state.", "The gap in r²SCAN is typically 20 to 30% too narrow, by our tests."], "structure": {"cell": {"a": 5.858, "c": 9.842}, "sites": [["Y", "2b", "1/3", "2/3", 0], ["Sc", "2b", "1/3", "2/3", 0.3353], ["Si", "2a", 0, 0, 0.3983], ["Si", "6c", 0.1692, 0.8308, 0.6388], ["C", "2a", 0, 0, 0.2106], ["N", "6c", 0.1587, 0.8413, 0.4619], ["N", "6c", 0.4979, 0.5021, 0.6849]], "relaxed_in": "r²SCAN", "starting_structure": "a calculated one from the Open Quantum Materials Database"}, "values": {"largest_r_pm_per_V": null, "largest_n3r_pm_per_V": null, "largest_n3r_over_the_permittivity_along_the_field_pm_per_V": null, "largest_electrons_part_pm_per_V": 1.43, "refractive_indices_for_light_polarised": {"across c": 2.395, "along c": 2.324}}, "ground_state": {"method": "r²SCAN", "program": "dft", "energy_above_hull_meV_per_atom": 36, "magnetic_order": "none"}, "notes_on_the_results": {"notes": ["No r is given. A vibration at Γ is imaginary, at 182i cm⁻¹, so in r²SCAN the crystal would distort, unless zero-point motion or heat holds it. The ions' response is given only at a minimum. That vibration's kinetic energy is 93% N. Moving the atoms along the vibration at 182i cm⁻¹ would lower the space group to P31c."]}, "run_times": {"this_property": ["r²SCAN DFPT Raman tensors and χ⁽²⁾ with their ground state (26 atoms, 48 k-points, 144-point k-mesh for the density and further k-points of its own for the field's response): 3.4 min on 16 vCPUs (Intel Xeon).", "r²SCAN DFPT Γ-point phonons, permittivity and Born charges with their ground state (26 atoms, 75 k-points, further k-points of its own for the field's response): 47 s on 16 vCPUs (AMD EPYC).", "Together these used 67 vCPU-minutes."]}}